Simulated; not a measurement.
{"formula": "LiIn", "space_group": "Fd-3m", "property": "orbital make-up of the electronic states", "method": {"name": "r²SCAN, with Löwdin's projections of the states", "program": "our DFT code", "known_error": "In our tests on 61 crystals, our DFT code and VASP agreed within 0.05 eV on a centre and 1 point on a share nine times in ten, but another choice of orbitals often changes a share by 10 to 60% of itself, and typically moves a centre by 0.1 eV, or by 0.3 for an early metal's d and 0.7 for a metal's p."}, "notes": ["Our DFT code projects the states on free atoms' orbitals, made orthogonal by Löwdin's method, and our own script averages over energy, so counts and shares are approximate.", "A shell's centre is the mean energy of the middle 80% of its filled states, over all its element's atoms, and its marks are the means around their 10% and 90% points. Its count includes its share of the bonds, so a formally empty shell has one too.", "Energies are from the Fermi level, and states are counted down to −17 eV. A shell may have gaps between its marks, so its centre is a mean and needn't be a level. Weight in a distant band can pull a mark far out, and the centre too.", "Densities of states are of both spins, and are converged to about 5%, except beside narrow peaks and in dips. Those at the Fermi level are averaged over about 0.1 eV, so beside a steep edge they take in its tail.", "The rest of the states lies in shells that aren't named, such as most elements' outer s, or in no orbital, as between the atoms. Most metals' empty p shells aren't projected on, so their neighbours' counts and shares take in part of that weight.", "These states are calculated without spin–orbit coupling, which would split In 5p.", "The remaining notes are on the crystal's structure and ground state.", "A real form can lie above another if it is made at high pressure or temperature. DFT can also misrank two forms, as r²SCAN puts rutile above anatase, and hcp Co above bcc."], "values": {"filled_shells": {"In 5s": {"electrons_per_atom": 1.1, "centre_eV": -6.75, "lower_mark_eV": -9.0, "upper_mark_eV": -3.1}, "In 5p": {"electrons_per_atom": 2.6, "centre_eV": -3.4, "lower_mark_eV": -7.1, "upper_mark_eV": -1.3}}, "states_at_the_fermi_level_per_eV_per_atom": 0.16, "mean_states_per_eV_per_atom_in_ranges_from_the_fermi_level": {"−1.5 to 0 eV": 0.13, "−0.3 to 0 eV": 0.064, "0 to 0.3 eV": 0.26, "0 to 1.5 eV": 0.47}, "shares_at_the_fermi_level_percent": {"In 5p": 40, "In 5s": 29, "the rest": 31}, "states_at_the_fermi_level_per_eV_per_atom_of_its_element": {"In 5s": 0.091, "In 5p": 0.13}}, "structure": {"origin_choice": 2, "cell": {"a": 6.827}, "sites": [["Li", "8a", 0.125, 0.125, 0.125], ["In", "8b", 0.375, 0.375, 0.375]], "relaxed_in": "r²SCAN", "starting_structure": "a measured one from the Crystallography Open Database"}, "ground_state": {"method": "r²SCAN", "program": "our DFT code", "energy_above_hull_meV_per_atom": 12, "magnetic_order": "none"}, "notes_on_the_results": {"notes": ["Within 1.5 eV of the Fermi level the density of states, per eV and atom and averaged over about 0.1 eV, is highest (0.63) at +0.60 eV. Within 1.5 eV of the Fermi level it is lowest (0.050) at −0.20 eV.", "The remaining notes are on the crystal's structure and ground state.", "Another structure of this formula, one from Alexandria in space group Pnma, lies 9 meV per atom below the crystal."]}, "run_times": {"this_property": ["Our DFT code, r²SCAN single point with density of states (4 atoms, 9×9×9 k-mesh, 17×17×17 k-mesh for the density of states): 8 s on 4 vCPUs (AMD EPYC)."]}}